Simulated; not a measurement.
{"formula": "La2RuAgC", "space_group": "P4/mmm", "property": "relaxed structure and formation energy", "method": {"name": "r²SCAN", "program": "dft", "known_error": "On alloys and other crystals with few anions or none in our tests, it missed measured formation enthalpies by 0.05 eV per atom and volumes by 1.5% on average. Its competing phases and elements may have used one too. Put on one zero, their energies agreed within 0.13 meV per atom in nine of ten, but about one magnetic run in fifty ended in another state."}, "notes": ["A learned potential took the relaxation's first steps, and DFT finished it. No distortion of lower symmetry was looked for, except any that an order of spins or orbitals brings, so the crystal may be unstable against one.", "The hull is built from a list of measured and predicted phases of these elements, in the same method. Most of those were relaxed by a learned potential and then loosely by DFT, which in a few left the potential's cell as it was.", "In our tests the cohesive energies of 22 transition metals missed by 0.4 eV per atom on average, and a compound carries its elements' errors in proportion.", "The states at the Fermi level are averaged over about 0.1 eV.", "Our list of phases has no other structure of this formula, so none was compared."], "values": {"formation_energy_eV_per_atom": -0.316, "energy_above_hull_meV_per_atom": 9, "cohesive_energy_eV_per_atom": 5.24, "band_gap_eV": 0.0, "states_at_fermi_level_per_eV_per_atom": 0.48, "unenhanced_sommerfeld_coefficient_mJ_per_K2_per_mol_of_atoms": 1.13, "density_g_per_cm3": 7.4, "volume_Å3_per_atom": 22.39, "magnetic_order": "none", "dimensions_of_bonding": 3, "is_polar": false, "nearest_neighbours_Å": {"Ru–C": 1.95, "La–C": 2.68, "La–Ag": 3.31}, "neighbours": {"La": "2 C at 2.68 Å (180° apart), 4 Ru at 3.31 Å, 4 Ag at 3.31 Å and 6 La (4 at 3.79 and 2 at 3.90 Å)", "Ru": "2 C at 1.95 Å (180° apart), 8 La at 3.31 Å and 4 Ag at 3.79 Å", "Ag": "8 La at 3.31 Å and 4 Ru at 3.79 Å", "C": "2 Ru at 1.95 Å (180° apart) and 4 La at 2.68 Å [CRu₂La₄ octahedron]"}, "shortest_distances_of_other_pairs_Å": {"Ru–Ru": 3.9, "Ag–Ag": 3.9}, "lowest_mixture_of_other_formulas": [{"formula": "La7Ru4C9", "space_group": "C2/m", "share_of_atoms": 0.444, "formation_energy_eV_per_atom": -0.371, "structure_is_by_analogy": true}, {"formula": "LaAg2", "space_group": "Imma", "share_of_atoms": 0.3, "formation_energy_eV_per_atom": -0.3, "structure_is_from": "the Materials Project"}, {"formula": "LaRu", "space_group": "P6_3/mmc", "share_of_atoms": 0.156, "formation_energy_eV_per_atom": -0.244, "structure_is_from": "OQMD"}, {"formula": "La2Ru", "space_group": "Pnma", "share_of_atoms": 0.1, "formation_energy_eV_per_atom": -0.319, "structure_is_from": "OQMD"}], "energy_above_that_mixture_meV_per_atom": 9}, "structure": {"cell": {"a": 5.359, "c": 3.899}, "sites": [["La", "2e", 0, 0.5, 0.5], ["Ru", "1a", 0, 0, 0], ["Ag", "1c", 0.5, 0.5, 0], ["C", "1b", 0, 0, 0.5]], "relaxed_in": "r²SCAN", "before_relaxation": {"source": "a calculated one from the Alexandria database", "space_group": "P4/mmm", "cell": {"a": 5.355, "c": 3.928}, "sites": [["La", "2e", 0, 0.5, 0.5], ["Ru", "1a", 0, 0, 0], ["Ag", "1c", 0.5, 0.5, 0], ["C", "1b", 0, 0, 0.5]]}}, "notes_on_the_results": {"notes": ["The formation energy is relative to double hcp La, hcp Ru, fcc Ag and graphite.", "No lower state came from starting with parallel or opposed spins."]}, "run_times": {"relaxation_and_ground_state": ["The learned potential PET-MAD, first guess at the structure, which DFT may not use (5 atoms): 11 s on 4 vCPUs (AMD EPYC).", "r²SCAN single point, 12 runs: from 7 s (5 atoms, 300 k-points, light settings) to 28 s (10 atoms, 160 k-points, spin-polarised, light settings) on 4 vCPUs (AMD EPYC), summing to 2.8 min.", "r²SCAN relaxation, 2 runs (5 atoms): 16 s (320 k-points, 4 steps) and 18 s (784 k-points, 3 steps) on 4 vCPUs (AMD EPYC).", "r²SCAN single point with band energies (5 atoms, 384 k-points, bands at 198 k-points): 14 s on 4 vCPUs (AMD EPYC).", "Together these used 15 vCPU-minutes."]}}